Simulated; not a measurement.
{"formula": "La5Sc4Si4", "space_group": "I4/m", "property": "relaxed structure and formation energy", "method": {"name": "r²SCAN", "program": "dft", "known_error": "On alloys and other crystals with few anions or none in our tests, it missed measured formation enthalpies by 0.05 eV per atom and volumes by 1.5% on average. Its competing phases and elements may have used any of our builds. Put on one zero, their energies agreed within 0.13 meV per atom in nine of ten, but about one magnetic run in fifty ended in another state."}, "notes": ["A learned potential took the relaxation's first steps, and DFT finished it. No distortion of lower symmetry was looked for, except any that an order of spins or orbitals brings, so the crystal may be unstable against one.", "The hull is built from a list of measured and predicted phases of these elements, in the same method. Most of those were relaxed by a learned potential and then loosely by DFT, which in a few left the potential's cell as it was.", "In our tests the cohesive energies of 22 transition metals missed by 0.4 eV per atom on average, and a compound carries its elements' errors in proportion.", "The states at the Fermi level are averaged over about 0.1 eV.", "A label such as La1 counts that element's sites, in the structure's order.", "The formation energy is relative to double hcp La, hcp Sc (ferromagnetic in r²SCAN, unlike the real metal; the moments lower that metal by about 40 meV per Sc atom) and diamond Si.", "Our list of phases has no other structure of this formula, so none was compared.", "r²SCAN can give a metal moments that are too large, or that the real one lacks, and can choose the wrong order."], "caution": "Some of these results are doubtful; see the notes after them.", "values": {"formation_energy_eV_per_atom": -0.585, "energy_above_hull_meV_per_atom": 60, "cohesive_energy_eV_per_atom": 4.77, "band_gap_eV": 0.0, "states_at_fermi_level_per_eV_per_atom": 0.52, "unenhanced_sommerfeld_coefficient_mJ_per_K2_per_mol_of_atoms": 1.24, "density_g_per_cm3": 4.74, "volume_Å3_per_atom": 26.61, "magnetic_order": "antiferromagnetic", "kind_of_order_is_decided_in_this_method": false, "net_moment_μB_per_formula_unit": 0.0, "dimensions_of_bonding": 3, "is_polar": false, "nearest_neighbours_Å": {"Sc–Si": 2.83, "La–Si": 3.23}, "neighbours": {"La1": "4 Si at 3.30 Å and 8 La at 3.76 Å", "La2": "5 Si (2 at 3.23, 2 at 3.29 and 1 at 3.38 Å), 4 Sc (2 at 3.46, 1 at 3.67 and 1 at 3.74 Å) and 4 La (2 at 3.76 and 2 at 3.84 Å)", "Sc": "3 Si (1 at 2.83 and 2 at 2.85 Å), 5 Sc (4 at 3.21 and 1 at 3.37 Å) and 4 La (2 at 3.46, 1 at 3.67 and 1 at 3.74 Å)", "Si": "3 Sc (1 at 2.83 and 2 at 2.85 Å) and 6 La at 3.23 to 3.38 Å"}, "lowest_mixture_of_other_formulas": [{"formula": "LaScSi", "space_group": "I4/mmm", "share_of_atoms": 0.923, "formation_energy_eV_per_atom": -0.699, "structure_is_from": "the Materials Project"}, {"formula": "La", "share_of_atoms": 0.077}], "energy_above_that_mixture_meV_per_atom": 60}, "structure": {"cell": {"a": 12.684, "c": 4.301}, "sites": [["La", "2a", 0, 0, 0], ["La", "8h", 0.2974, 0.3659, 0], ["Sc", "8h", 0.1014, 0.586, 0], ["Si", "8h", 0.0553, 0.2546, 0]], "relaxed_in": "r²SCAN", "before_relaxation": {"source": "a calculated one from the Alexandria database", "space_group": "I4/m", "cell": {"a": 12.484, "c": 4.332}, "sites": [["La", "2a", 0, 0, 0], ["La", "8h", 0.299, 0.3699, 0], ["Sc", "8h", 0.0996, 0.5868, 0], ["Si", "8h", 0.0621, 0.2545, 0]]}}, "notes_on_the_results": {"notes": ["The magnetic order is undecided, since the lowest states are too close to rank with confidence.", "In its magnetic order, a distortion strains the crystal by up to 0.8% and shifts atoms by up to 0.02 Å, which is averaged out in the structure that is given."]}, "run_times": {"relaxation_and_ground_state": ["The learned potential PET-MAD, first guess at the structure, which DFT may not use (13 atoms): 12 s on 4 vCPUs (AMD EPYC).", "r²SCAN single point, 6 runs (13 atoms): from 12 s (96 k-points, light settings) to 53 s (96 k-points, spin-polarised, light settings) on 4 vCPUs (AMD EPYC), summing to 3.0 min.", "r²SCAN single point, 71 runs (spin-polarised): from 17 s (26 atoms, 48 k-points, light settings) to 4.1 min (13 atoms, 300 k-points) on 16 vCPUs, summing to 52 min.", "r²SCAN relaxation, 5 runs (13 atoms, spin-polarised): from 26 s (135 k-points, 6 steps) to 3.0 min (135 k-points, 4 steps) on 16 vCPUs, summing to 8.8 min.", "r²SCAN single point with band energies (13 atoms, 300 k-points, bands at 182 k-points, spin-polarised): 2.0 min on 16 vCPUs (AMD EPYC).", "Together these used 17 vCPU-hours."]}}